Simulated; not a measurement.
{"formula": "Zr3N4", "space_group": "I-43d", "property": "spin–orbit splittings at the band edges", "method": {"name": "r²SCAN with spin–orbit coupling", "program": "dft", "known_error": "In our tests on 11 semiconductors with no atom heavier than tellurium, r²SCAN's split-off energies were typically 5% under the measured ones (in Carrier and Wei, arXiv:cond-mat/0403409), while its gaps are usually too narrow, and its spin splittings have had only one test against measurement (Sakano et al., arXiv:1205.3005)."}, "notes": ["The bands, and so the gap, were made self-consistent with spin–orbit coupling, with no atom moved.", "The remaining notes are on the crystal's structure and ground state.", "The measured crystal that matches it was made under high pressure, and may be only metastable at normal pressure.", "A real form can lie above another if it is made at high pressure or temperature. DFT can also misrank two forms, as r²SCAN puts rutile above anatase, and hcp Co above bcc."], "caution": "The crystal's structure or ground state is in some doubt; see the notes after the results.", "structure": {"cell": {"a": 6.777}, "sites": [["Zr", "12a", 0.375, 0, 0.25], ["N", "16c", 0.0645, 0.0645, 0.0645]], "relaxed_in": "r²SCAN", "starting_structure": "a measured one from the Crystallography Open Database"}, "values": {"r²SCAN_gap_without_the_coupling_eV": 1.01, "r²SCAN_gap_with_the_coupling_eV": 0.98, "valence_top_at": "Γ", "conduction_bottom_at": "Γ", "valence_split_off_energy_eV": 0.08, "valence_spin_splitting_meV": 0, "conduction_spin_splitting_meV": 0}, "measured": ["Measured: band gap 1.6 eV (cubic Th3P4 type, direct; spectroscopy combined with theory, soft X-ray spectroscopy).", "Measured: band gap 1.6 eV (cubic (c-Zr3N4))."], "ground_state": {"method": "r²SCAN", "program": "dft", "energy_above_hull_meV_per_atom": 61, "magnetic_order": "none"}, "notes_on_the_results": {"notes": ["Without the coupling, the valence edge at Γ is a threefold level. With it, the edge there is fourfold, counting spins, and a twofold level lies 80 meV lower, which is the split-off energy.", "Without the coupling, the conduction edge isn't a threefold level that lies clear of the other bands, so it gets no split-off energy.", "Spins at the valence edge: the band's two branches lie within 1 meV of each other. At Γ the level is fourfold, or nearly, so no one Rashba coefficient describes it.", "Spins at the conduction edge: the band's two branches lie within 1 meV of each other. At Γ the level is fourfold, or nearly, so no one Rashba coefficient describes it.", "The remaining notes are on the crystal's structure and ground state.", "The crystal lies 61 meV per atom above another structure of this formula, one from the Materials Project in space group Pnma.", "At its size, the gap in r²SCAN is typically 20 to 40% too narrow, by our tests, and can be under half the real one."]}, "run_times": {"this_property": ["r²SCAN+SOC single point with band energies (14 atoms, 4×4×4 k-mesh, with a search for the band edges): 38 s on 16 vCPUs (Intel Xeon)."]}}